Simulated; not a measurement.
{"material": "amorphous Si₅₄Ca₄₆ oxynitride with 10% N", "family": "silicate glasses and oxynitrides", "design": {"base": "Si", "second": "Ca", "second_percent": 46, "third": null, "third_percent": 0, "fourth": null, "fourth_percent": 0, "nitrogen": 10}, "nominal_atomic_percent": {"Ca": 18.65, "N": 5.95, "O": 53.51, "Si": 21.89}, "method": "One cell of this glass, which learned potentials quenched from the melt and DFT then relaxed. One cell's values scatter about the glass's. Springs kept the hot anions from pairing. So fast a quench leaves more disorder than a real glass has, and the composition may really crystallise or unmix. VASP then calculated the cells in r²SCAN+rVV10 at one k-point, without spin. A cell counts as relaxed if no force is over 0.15 eV/Å. A learned potential proposes how the ions follow a strain or a field, and directions in which it slides are pinned. That can leave one cell's modulus a fifth too high. The moduli are Voigt's averages, an upper bound. Neighbours are counted within 1.32 times the cation's usual distance to its three nearest anions, and their means are over the cations. The mean bond length averages each kind of bond's median. The formation energy is from the elements' crystals and molecules, whose runs had their own cutoff and k-meshes, with no correction. The electrons' responses are plain r²SCAN's. The spectrum is of independent electrons on a finer mesh, with the empty bands raised by HSE06's shift. Tauc's line is fitted where α is 30,000 to 200,000 per cm, and no gap is given where it ends well below the cells' lowest transitions. The index is at 633 nm, from ε∞ in a finite field, with that spectrum's dispersion.", "check_against_measurements": {"summary": "Against measurements on dense films and bulk glasses of oxides and oxynitrides, this method's mean error, and its root-mean-square error in a change, were: density 1% low and 5% (45 cases); Young's modulus 18% low and 21% (29 cases); index 1% high and 3% (34 cases); dielectric constant κ 3% low and 37% (76 cases); Tauc gap 13% low and 23% (31 cases, and 1 with no value). Over amorphous materials of all sorts, they were 1% high and 2% for 50 bond lengths, and 1% high and 13% for 53 coordination numbers. No formation energy or thermal conductivity was compared.", "properties": {"density": {"bar": "met", "least_change_taken_as_resolved": "12%"}, "Young's modulus": {"bar": "missed, with an error in a change of 21% (23% among films), against a bar of 11% and 64% for predicting no change", "least_change_taken_as_resolved": "26%"}, "refractive index": {"bar": "missed, with an error in a change of 4.1% among films, against a bar of 3.5% and 19% for predicting no change", "least_change_taken_as_resolved": "7%"}, "dielectric constant κ": {"bar": "missed, with an error in a change of 37% (45% among films), against a bar of 15% and 90% for predicting no change", "least_change_taken_as_resolved": "57%"}, "Tauc gap": {"bar": "missed, with an error in a change of 23%, against a bar of 9% and 39% for predicting no change", "least_change_taken_as_resolved": "26%"}, "mean bond length": {"bar": "missed, with an error in a change of 2.7% among films, against a bar of 2% and 22% for predicting no change", "least_change_taken_as_resolved": "4%"}, "mean coordination number": {"bar": "missed, with an error in a change of 13% (15% among films), against a bar of 10% and 69% for predicting no change", "least_change_taken_as_resolved": "17%"}}}, "atoms_in_the_cell": {"Ca": 19, "N": 6, "O": 54, "Si": 22}, "density_g_per_cm3": 2.797, "youngs_modulus_gpa": 77.721, "mean_coordination": 4.707, "mean_bond_length_angstrom": 2.039, "formation_energy_ev_per_atom": -3.005, "bulk_modulus_gpa": 65.071, "shear_modulus_gpa": 29.871, "failures": [], "structure_from_the_learned_potential": {"cubic_cell_side_angstrom": 11.17, "positions_angstrom": {"Ca": [[2.577, 6.13, 2.968], [11.108, 6.417, 6.448], [9.431, 2.899, 6.991], [9.779, 4.565, 0.221], [3.679, 10.994, 10.492], [5.284, 7.767, 3.993], [6.126, 7.227, 8.125], [1.431, 9.248, 4.743], [5.618, 4.262, 5.745], [2.575, 8.411, 7.874], [6.337, 10.385, 6.304], [9.785, 1.318, 9.964], [1.342, 3.281, 5.527], [5.214, 7.904, 0.447], [9.391, 7.736, 2.704], [7.742, 1.744, 3.78], [9.468, 9.156, 7.957], [3.489, 3.155, 8.322], [2.121, 4.881, 11.04]], "N": [[4.991, 9.548, 2.266], [6.669, 4.182, 3.445], [5.536, 0.542, 4.101], [2.837, 10.804, 3.714], [0.142, 5.696, 9.837], [7.284, 0.14, 1.941]], "O": [[5.714, 2.857, 7.531], [8.856, 6.459, 0.875], [0.059, 4.398, 7.229], [6.895, 7.118, 10.262], [7.961, 10.888, 10.379], [10.621, 11.122, 8.334], [4.096, 4.373, 2.225], [0.366, 2.969, 3.211], [4.146, 3.982, 10.343], [6.276, 4.24, 0.783], [6.032, 0.402, 8.502], [4.109, 9.973, 6.926], [6.627, 8.103, 5.77], [5.632, 6.479, 2.189], [2.922, 6.988, 0.703], [2.964, 8.213, 3.386], [10.542, 10.198, 5.848], [3.156, 0.842, 8.517], [0.306, 7.958, 8.303], [7.212, 9.344, 8.298], [1.545, 3.54, 9.287], [3.444, 1.213, 5.893], [7.972, 8.811, 0.845], [3.496, 2.285, 3.597], [2.528, 9.623, 1.154], [9.464, 7.864, 9.913], [2.152, 2.748, 1.33], [8.597, 3.593, 5.057], [0.491, 5.275, 4.401], [8.139, 1.834, 8.365], [8.643, 9.198, 4.17], [7.056, 5.735, 6.648], [9.878, 0.315, 3.568], [9.13, 7.426, 6.568], [8.234, 6.308, 4.347], [1.65, 10.602, 6.816], [3.02, 4.479, 6.472], [0.114, 1.613, 6.327], [6.267, 2.364, 10.122], [9.465, 4.642, 2.836], [0.006, 9.297, 2.864], [0.754, 0.605, 1.965], [10.683, 2.537, 0.696], [9.764, 10.724, 1.007], [2.03, 7.13, 5.978], [2.997, 8.855, 9.987], [4.193, 6.016, 4.853], [5.559, 9.848, 10.418], [10.009, 3.446, 9.297], [0.641, 8.128, 10.999], [4.055, 6.684, 7.529], [0.646, 5.2, 1.776], [8.225, 0.312, 5.556], [4.651, 2.122, 1.025]], "Si": [[3.316, 9.616, 2.636], [6.579, 1.973, 8.547], [0.173, 4.276, 8.869], [3.602, 2.811, 2.08], [3.181, 0.098, 7.101], [10.729, 10.743, 2.353], [0.631, 2.199, 1.76], [3.293, 6.084, 6.22], [2.224, 8.334, 0.134], [6.679, 10.366, 9.421], [8.199, 4.682, 3.945], [3.847, 0.799, 4.315], [11.065, 7.332, 9.749], [5.915, 10.841, 2.712], [11.101, 4.576, 3.071], [7.783, 6.948, 5.845], [0.129, 0.137, 6.904], [5.769, 4.89, 2.211], [8.151, 10.451, 0.809], [9.258, 10.521, 4.783], [8.261, 7.49, 10.996], [5.337, 3.241, 11.081]]}}, "structure_relaxed_by_dft": {"cubic_cell_side_angstrom": 11.138, "positions_angstrom": {"Ca": [[2.568, 6.117, 2.971], [11.074, 6.412, 6.426], [9.402, 2.916, 6.977], [9.753, 4.558, 0.209], [3.654, 10.953, 10.478], [5.27, 7.751, 3.971], [6.112, 7.19, 8.094], [1.431, 9.203, 4.751], [5.572, 4.229, 5.71], [2.566, 8.39, 7.861], [6.317, 10.332, 6.279], [9.761, 1.319, 9.929], [1.331, 3.276, 5.505], [5.182, 7.89, 0.433], [9.366, 7.703, 2.695], [7.729, 1.738, 3.792], [9.436, 9.137, 7.931], [3.471, 3.132, 8.291], [2.121, 4.864, 11.012]], "N": [[4.969, 9.546, 2.246], [6.644, 4.172, 3.44], [5.521, 0.559, 4.094], [2.821, 10.784, 3.728], [0.149, 5.691, 9.802], [7.269, 0.162, 1.93]], "O": [[5.694, 2.857, 7.51], [8.838, 6.442, 0.87], [0.066, 4.395, 7.199], [6.854, 7.091, 10.233], [7.945, 10.855, 10.336], [10.601, 11.082, 8.325], [4.087, 4.378, 2.21], [0.362, 2.962, 3.209], [4.132, 3.951, 10.311], [6.269, 4.225, 0.775], [6.017, 0.395, 8.453], [4.105, 9.937, 6.904], [6.596, 8.068, 5.752], [5.637, 6.478, 2.169], [2.897, 6.959, 0.724], [2.966, 8.194, 3.39], [10.516, 10.162, 5.836], [3.144, 0.828, 8.514], [0.307, 7.957, 8.277], [7.191, 9.302, 8.263], [1.54, 3.521, 9.262], [3.438, 1.227, 5.899], [7.927, 8.787, 0.842], [3.48, 2.303, 3.605], [2.506, 9.599, 1.163], [9.419, 7.847, 9.873], [2.146, 2.74, 1.327], [8.603, 3.577, 5.028], [0.485, 5.281, 4.379], [8.126, 1.825, 8.337], [8.612, 9.162, 4.153], [7.032, 5.692, 6.609], [9.857, 0.307, 3.558], [9.098, 7.402, 6.558], [8.227, 6.293, 4.322], [1.651, 10.569, 6.8], [3.016, 4.46, 6.446], [0.114, 1.613, 6.312], [6.256, 2.334, 10.096], [9.435, 4.631, 2.807], [0.019, 9.25, 2.864], [0.769, 0.595, 1.961], [10.641, 2.525, 0.699], [9.745, 10.674, 1.0], [2.026, 7.115, 5.958], [2.994, 8.812, 9.973], [4.189, 6.002, 4.83], [5.54, 9.827, 10.388], [9.975, 3.449, 9.265], [0.615, 8.121, 10.982], [4.039, 6.663, 7.517], [0.651, 5.174, 1.751], [8.201, 0.303, 5.553], [4.646, 2.106, 1.039]], "Si": [[3.3, 9.606, 2.64], [6.564, 1.963, 8.515], [0.179, 4.275, 8.84], [3.593, 2.814, 2.08], [3.177, 0.097, 7.09], [10.711, 10.698, 2.343], [0.63, 2.189, 1.759], [3.288, 6.066, 6.199], [2.201, 8.307, 0.151], [6.66, 10.332, 9.383], [8.178, 4.667, 3.925], [3.836, 0.814, 4.316], [11.025, 7.324, 9.722], [5.9, 10.832, 2.698], [11.065, 4.569, 3.051], [7.759, 6.917, 5.82], [0.132, 0.135, 6.89], [5.759, 4.885, 2.2], [8.126, 10.426, 0.802], [9.233, 10.483, 4.774], [8.223, 7.469, 10.961], [5.327, 3.215, 11.054]]}}, "run_times": ["melt and quench on the learned potential PET-MAD-S 1.6 (with VASP's single points, to correct its pressure), 6 runs (99 to 101 atoms): 6,781 to 9,220 s each on 4 vCPUs (AMD EPYC).", "r²SCAN+rVV10 relaxation in VASP, 6 runs (99 to 101 atoms): 389 to 1,081 s each on 16 vCPUs (AMD EPYC, Intel Xeon).", "r²SCAN response to a field in VASP, 4 runs (99 to 101 atoms): 1,285 to 5,100 s each on 16 vCPUs (AMD EPYC).", "r²SCAN+rVV10 force constants in VASP, 4 runs (99 to 101 atoms): 504 to 908 s each on 16 vCPUs (AMD EPYC).", "r²SCAN+rVV10 elastic constants in VASP, 6 runs (99 to 101 atoms): 791 to 1,356 s each on 16 vCPUs (AMD EPYC).", "HSE06 levels in VASP, 4 runs (99 to 101 atoms): 177 to 248 s each on 16 vCPUs (AMD EPYC).", "r²SCAN optical spectrum in VASP, 4 runs (99 to 101 atoms): 659 to 1,533 s each on 16 vCPUs (AMD EPYC)."]}